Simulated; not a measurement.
{"formula": "TlCuUTe4", "space_group": "P2_1/m", "property": "magnetic ground state among collinear orders", "method": {"name": "r²SCAN+rVV10", "program": "dft", "known_error": "On compounds of Ce, Yb and the actinides in our tests, it told rightly whether a magnet has a net moment or is an antiferromagnet in 29 of 41, and gave moments to 30 of 43 that have no magnetic order. Its competing phases and elements may have used any of our builds. Put on one zero, their energies agreed within 0.13 meV per atom in nine of ten, but about one magnetic run in fifty ended in another state."}, "notes": ["The moments are spins alone, and a site's is that within a sphere whose radius is about 0.4 of its atom's shortest bond.", "A label such as Te1 counts that element's sites, in the structure's order.", "The values with spin–orbit coupling rest on a further run, with no atom moved and the spins started along c. All the others leave it out. A small change in an actinide's spin doesn't show that the coupling matters little.", "A partly filled 5f shell has several states in r²SCAN, and a calculation can end in one that is up to 0.1 eV per atom above the lowest, with another gap and another ranking of the magnetic orders. In our tests, r²SCAN's volumes for metals with moments on uranium ran from 4% too small to 7% too large.", "The moments on uranium are the spins alone, without the orbital moment, which opposes the spin and is usually as large or larger. The real moments on uranium, and their order, may be quite different, and in many such metals they vanish.", "DFT can miss strong correlation in the 5f bands of uranium, so the real states at the Fermi level may be quite different.", "r²SCAN+rVV10 can give a metal moments that are too large, or that the real one lacks, and can choose the wrong order."], "caution": "Some of these results are doubtful; see the notes after them.", "structure": {"cell": {"a": 7.497, "b": 6.164, "c": 9.559, "beta": 108.42}, "sites": [["Tl", "2e", 0.2466, 0.25, 0.0566], ["Cu", "2e", 0.7309, 0.25, 0.6746], ["U", "2e", 0.2763, 0.25, 0.5636], ["Te", "2e", 0.5608, 0.25, 0.8648], ["Te", "2e", 0.569, 0.25, 0.399], ["Te", "4f", 0.0179, 0.5057, 0.7169]], "relaxed_in": "r²SCAN+rVV10", "starting_structure": "a calculated one from the Alexandria database"}, "values": {"magnetic_order": "antiferromagnetic", "kind_of_order_is_decided_in_this_method": false, "net_moment_μB_per_formula_unit": 0.0, "site_moments_μB": {"Cu": [0.03, -0.03], "U": [2.05, -2.05], "Te1": [0.07, -0.07], "Te2": [0.04, -0.04], "Te3": [0.04, -0.04, 0.0]}, "with_spin_orbit": {"sizes_of_spin_moments_μB": {"U": 1.87}}, "without_it_on_the_same_k_points": {"sizes_of_spin_moments_μB": {"U": 2.05}}, "list_of_orders": [{"order": "the ground state's order (spins opposed in half of the U–U pairs at 4.98 Å, all at 6.16 Å, none at 7.49 Å and half at 8.56 Å)", "energy_meV_per_magnetic_atom": -12.1}, {"order": "spins opposed in half of the U–U pairs at 4.98 Å, all at 6.16 Å, all at 7.49 Å and half at 8.56 Å", "energy_meV_per_magnetic_atom": -2.6}, {"order": "spins opposed in none of the U–U pairs at 4.98 Å, none at 6.16 Å, none at 7.49 Å and all at 8.56 Å", "energy_meV_per_magnetic_atom": -0.8}, {"order": "parallel spins", "energy_meV_per_magnetic_atom": 0}]}, "ground_state": {"method": "r²SCAN+rVV10", "program": "dft", "energy_above_hull_meV_per_atom": 41}, "notes_on_the_results": {"notes": ["By their coarse meshes of k-points, the list's energies can be several meV off.", "The magnetic order is undecided, since the lowest states are too close to rank with confidence. One of them has a net moment of 1.6 μB per formula unit, and the values are for another. Spins are opposed in half of the U–U pairs at 4.98 Å and in half at 5.00 Å. The spins form (010) layers 3.1 Å apart, two up and two down. The pairs that Te bridges at over 140° are U–Te–U at 6.16 Å (141°), all opposed.", "This is the lowest state found from 11 collinear starts. The list's distances and energies, per U, are from rougher runs with fewer k-points, on the structure to which parallel spins first relaxed. With the two compared states relaxed and with the full k-points, this state lies 0.9 meV per U below parallel spins. The list leaves out further states, from +4.6 up.", "Parallel spins gain 16.1 meV per U by a distortion that changes the crystal's symmetry, to which an opposed order led, and the comparison allows for that. Much of that gain may come from another filling of the f orbitals, and not from the atoms' moves.", "In its magnetic order, a distortion strains the crystal by up to 0.6% and shifts atoms by up to 0.08 Å, which is averaged out in the structure that is given. Before that averaging, U has 8 Te at 2.99 to 3.30 Å."]}}